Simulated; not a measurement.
{"formula": "CaAu4ZnIn2", "space_group": "R-3m", "property": "orbital make-up of the electronic states", "method": {"name": "r²SCAN, with Löwdin's projections of the states", "program": "our DFT code", "known_error": "In our tests on 61 crystals, our DFT code and VASP agreed within 0.05 eV on a centre and 1 point on a share nine times in ten, but another choice of orbitals often changes a share by 10 to 60% of itself, and typically moves a centre by 0.1 eV, or by 0.3 for an early metal's d and 0.7 for a metal's p."}, "notes": ["Our DFT code projects the states on free atoms' orbitals, made orthogonal by Löwdin's method, and our own script averages over energy, so counts and shares are approximate.", "A shell's centre is the mean energy of the middle 80% of its filled states, over all its element's atoms, and its marks are the means around their 10% and 90% points. Its count includes its share of the bonds, so a formally empty shell has one too.", "In our tests against measurement (in arXiv:1505.05245 and arXiv:2007.11150), r²SCAN put the d states of Zn and Cd 1.6 to 3.2 eV too high.", "Energies are from the Fermi level, and states are counted down to −12 eV, or −17 for Zn 3d, In 5s and In 5p. A shell may have gaps between its marks, so its centre is a mean and needn't be a level. Weight in a distant band can pull a mark far out, and the centre too.", "Densities of states are of both spins, and are converged to about 5%, except beside narrow peaks and in dips. Those at the Fermi level are averaged over about 0.1 eV, so beside a steep edge they take in its tail.", "The rest of the states lies in shells that aren't named, such as most elements' outer s, or in no orbital, as between the atoms. Most metals' empty p shells aren't projected on, so their neighbours' counts and shares take in part of that weight.", "The empty d shell of Ca is projected on for the shares, and not for the counts.", "The d shell of Ca is wide enough to take in part of the neighbours' states, so its weight at the Fermi level can be too high.", "These states are calculated without spin–orbit coupling, which would split Au 5d and In 5p."], "structure": {"cell": {"a": 4.62, "c": 26.588}, "sites": [["Ca", "3a", 0, 0, 0], ["Au", "6c", 0, 0, 0.1393], ["Au", "6c", 0, 0, 0.3959], ["Zn", "3b", 0, 0, 0.5], ["In", "6c", 0, 0, 0.2482]], "relaxed_in": "r²SCAN", "starting_structure": "a calculated one from the Alexandria database"}, "values": {"filled_shells": {"Au 5d": {"electrons_per_atom": 9.7, "centre_eV": -4.82, "lower_mark_eV": -6.1, "upper_mark_eV": -3.6}, "Zn 3d": {"electrons_per_atom": 10.0, "centre_eV": -7.82, "lower_mark_eV": -8.0, "upper_mark_eV": -6.9}, "In 5s": {"electrons_per_atom": 1.5, "centre_eV": -5.75, "lower_mark_eV": -8.6, "upper_mark_eV": -1.2}, "In 5p": {"electrons_per_atom": 2.6, "centre_eV": -3.38, "lower_mark_eV": -7.0, "upper_mark_eV": -0.5}}, "states_at_the_fermi_level_per_eV_per_atom": 0.3, "mean_states_per_eV_per_atom_in_ranges_from_the_fermi_level": {"−1.5 to 0 eV": 0.32, "−0.3 to 0 eV": 0.31, "0 to 0.3 eV": 0.3, "0 to 1.5 eV": 0.32}, "shares_at_the_fermi_level_percent": {"In 5p": 37, "Ca 3d": 13, "Au 5d": 11, "In 5s": 8, "the rest": 30}, "states_at_the_fermi_level_per_eV_per_atom_of_its_element": {"Ca 3d": 0.32, "Au 5d": 0.066, "Zn 3d": 0.005, "In 5s": 0.098, "In 5p": 0.44}}, "ground_state": {"method": "r²SCAN", "program": "our DFT code", "energy_above_hull_meV_per_atom": 74, "magnetic_order": "none"}, "notes_on_the_results": {"notes": ["Within 1.5 eV of the Fermi level the density of states, per eV and atom and averaged over about 0.1 eV, is highest (0.49) at the upper end of that range. Within 1.5 eV of the Fermi level it is lowest (0.28) at +0.50 eV."]}, "run_times": {"this_property": ["Our DFT code, r²SCAN single point with density of states, 2 runs (8 atoms, 9×9×9 k-mesh, 17×17×17 k-mesh for the density of states): 35 to 40 s each on 16 vCPUs (AMD EPYC).", "Of these, the runs added for the analysis of the shells (methods run: r²SCAN) used 11 vCPU-minutes.", "Of these, the runs added for the analysis of the Fermi level (methods run: r²SCAN) used 9.3 vCPU-minutes.", "A calculation may also rest on runs that weren't added for it."]}}